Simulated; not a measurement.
{"material": "amorphous Si₈₆La₁₄ oxynitride with 62% N", "family": "silicate glasses and oxynitrides", "design": {"base": "Si", "second": "La", "second_percent": 14, "third": null, "third_percent": 0, "fourth": null, "fourth_percent": 0, "nitrogen": 62}, "nominal_atomic_percent": {"La": 5.66, "N": 36.93, "O": 22.64, "Si": 34.77}, "method": "The learned potential PET-MAD-S 1.6 cooled 6 melts of about 101 atoms (starting temperature 3800 to 4200 K) at 83 to 92 K/ps, with its pressure corrected to DFT's, to 45% of their starting temperature, and then to 300 K in a few ps. r²SCAN+rVV10 then relaxed each glass's atoms and volume at 0 K. Springs kept the hot anions from pairing. So fast a quench leaves more disorder than a real glass has, and the composition may really crystallise or unmix. VASP then calculated the cells in r²SCAN+rVV10 at one k-point, without spin. A cell counts as relaxed if no force is over 0.15 eV/Å. A learned potential proposes how the ions follow a strain or a field, and directions in which it slides are pinned. That can leave one cell's modulus a fifth too high. The moduli are Voigt's averages, an upper bound. Neighbours are counted within 1.32 times the cation's usual distance to its three nearest anions, and their means are over the cations. The mean bond length averages each kind of bond's median. The formation energy is from the elements' crystals and molecules, whose runs had their own cutoff and k-meshes, with no correction. ε∞ and the Born charges are plain r²SCAN's. The spectrum is VASP's r²SCAN+U, with a U of 3 eV on La's 4f shell, in Dudarev's form. It is of independent electrons on a 2×2×2 mesh, with the empty bands raised by HSE06's shift from r²SCAN+U's levels. Tauc's line is fitted where α is 30,000 to 200,000 per cm, and no gap is given where it ends well below the cells' lowest transitions. The index is at 633 nm, from ε∞ in a finite field, with that spectrum's dispersion.", "check_against_measurements": {"summary": "Against measurements on dense films and bulk glasses of oxides and oxynitrides, this method's mean error, and its root-mean-square error in a change, were: density 1% low and 5% (45 cases); Young's modulus 18% low and 21% (29 cases); index 1% high and 3% (34 cases); dielectric constant κ 3% low and 37% (76 cases); Tauc gap 13% low and 23% (31 cases, and 1 with no value). Over amorphous materials of all sorts, they were 1% high and 2% for 50 bond lengths, and 1% high and 13% for 53 coordination numbers. No formation energy or thermal conductivity was compared. Those cases had no U on La, so the Tauc gap and the index with it haven't been compared with measurements.", "properties": {"density": {"bar": "met", "least_change_taken_as_resolved": "12%"}, "Young's modulus": {"bar": "missed, with an error in a change of 21% (23% among films), against a bar of 11% and 64% for predicting no change", "least_change_taken_as_resolved": "26%"}, "refractive index": {"bar": "missed, with an error in a change of 4.1% among films, against a bar of 3.5% and 19% for predicting no change", "least_change_taken_as_resolved": "7%"}, "dielectric constant κ": {"bar": "missed, with an error in a change of 37% (45% among films), against a bar of 15% and 90% for predicting no change", "least_change_taken_as_resolved": "45%"}, "Tauc gap": {"bar": "missed, with an error in a change of 23%, against a bar of 9% and 39% for predicting no change", "least_change_taken_as_resolved": "26%"}, "mean bond length": {"bar": "missed, with an error in a change of 2.7% among films, against a bar of 2% and 22% for predicting no change", "least_change_taken_as_resolved": "4%"}, "mean coordination number": {"bar": "missed, with an error in a change of 13% (15% among films), against a bar of 10% and 69% for predicting no change", "least_change_taken_as_resolved": "17%"}}}, "density_g_per_cm3": {"mean": 3.523, "standard_error": 0.021, "cells": 6}, "youngs_modulus_gpa": {"mean": 156.258, "standard_error": 5.606, "cells": 6}, "refractive_index": {"mean": 1.936, "standard_error": 0.005, "cells": 4}, "static_dielectric_constant": {"mean": 10.182, "standard_error": 0.198, "cells": 4}, "tauc_gap_ev": {"mean": 4.427, "standard_error": 0.095, "cells": 4}, "mean_coordination": {"mean": 4.42, "standard_error": 0.035, "cells": 6}, "mean_bond_length_angstrom": {"mean": 1.91, "standard_error": 0.014, "cells": 6}, "formation_energy_ev_per_atom": {"mean": -1.843, "standard_error": 0.011, "cells": 6}, "reuss_lower_bound_on_youngs_modulus_gpa": 146.171, "neighbours": {"La": {"N": {"number": 3.882, "median_distance_angstrom": 2.644}, "O": {"number": 3.118, "median_distance_angstrom": 2.596}}, "N": {"La": {"number": 0.589, "median_distance_angstrom": 2.644}, "Si": {"number": 2.665, "median_distance_angstrom": 1.734}}, "O": {"La": {"number": 0.774, "median_distance_angstrom": 2.596}, "Si": {"number": 1.81, "median_distance_angstrom": 1.651}}, "Si": {"N": {"number": 2.829, "median_distance_angstrom": 1.734}, "O": {"number": 1.175, "median_distance_angstrom": 1.651}}}, "spectrum": {"note": "Near and below the gap it includes the defect states that so fast a quench leaves.", "photon_energy_ev": [3.4, 3.9, 4.4, 4.9, 5.4, 5.9, 6.4, 6.9, 7.4], "epsilon_2": [0.0, 0.004, 0.026, 0.138, 0.429, 0.871, 1.409, 1.983, 2.387]}, "notes_on_the_results": {"remarks": ["HSE06's highest filled and lowest empty levels at Γ, which may be a defect's, lie 4.12, 4.53, 3.64, 4.19 eV apart in the cells. It puts the six levels on each side of the gap 0.95 eV further apart, on average, than r²SCAN+U does.", "Tauc's line is fitted to the cells' mean r²SCAN+U spectrum of independent electrons, raised by that much, where α is 30,000 to 200,000 cm⁻¹. α first reaches 10,000 cm⁻¹ at 4.75 eV and 100,000 cm⁻¹ at 5.85 eV.", "The cells' own indices are 1.934, 1.929, 1.929, 1.951, and those cells' mean density is 3.542 g/cm³."]}, "run_times": ["melt and quench on the learned potential PET-MAD-S 1.6 (with VASP's single points, to correct its pressure), 6 runs (99 to 104 atoms): 4,531 to 8,458 s each on 4 vCPUs (AMD EPYC, Intel Xeon).", "r²SCAN+rVV10 relaxation in VASP, 6 runs (99 to 104 atoms): 213 to 1,697 s each on 16 vCPUs (AMD EPYC).", "r²SCAN response to a field in VASP, 4 runs (99 to 104 atoms): 827 to 1,804 s each on 16 vCPUs (AMD EPYC).", "r²SCAN+rVV10 force constants in VASP, 4 runs (99 to 104 atoms): 442 to 691 s each on 16 vCPUs (AMD EPYC, Intel Xeon).", "r²SCAN+rVV10 elastic constants in VASP, 6 runs (99 to 104 atoms): 800 to 1,397 s each on 16 vCPUs (AMD EPYC, Intel Xeon).", "HSE06 levels in VASP, 4 runs (99 to 104 atoms): 191 to 208 s each on 16 vCPUs (AMD EPYC, Intel Xeon).", "r²SCAN+U levels in VASP, 4 runs (99 to 104 atoms): 124 to 189 s each on 4 vCPUs (AMD EPYC, Intel Xeon).", "r²SCAN+U optical spectrum in VASP, 4 runs (99 to 104 atoms): 447 to 673 s each on 16 vCPUs (AMD EPYC, Intel Xeon)."]}